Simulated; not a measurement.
{"material": "Li on GaSb(001)", "family": "semiconductors under one contact", "design": {"semiconductor": "GaSb", "face": "(001)", "contact": "Li"}, "name": "Li on GaSb(001)", "semiconductor": "GaSb", "semiconductor_face": "(001)", "contact": "Li", "contact_structure": "bcc", "contact_space_group": "Im-3m", "spin": "none, so any magnetic order is left out", "terminating_element": null, "segregated_element": null, "method": "Periodic cells of alternating semiconductor and contact, each with two interfaces and its own orientation of the contact, which takes the strain. The learned potential PET-MAD chose each cell's endings and arrangement. Our DFT code then relaxed all but the semiconductor's middle in r²SCAN (PAW, 480 eV). A barrier joins r²SCAN's Fermi level to the bulk's HSE06 band edges through the electrostatic potential in that middle, with spin–orbit coupling in the valence edge. It and the interface energy are means of the cell's two interfaces. The interface energy is against the bulk semiconductor and the strained contact, whose strain energy is the learned potential's, at the chemical potentials given, which are in the middle of any range that is left free, and against the pure element for any added atoms. That with no reservoir has each cell at the potentials that favour it least, of those that the two crystals allow. A relaxation has settled once its forces are under 0.12 eV/Å and the next step promises under 0.03 eV, or once they are under 0.35 eV/Å and two steps have gained under 0.03 eV.", "check_against_measurements": {"summary": "The calculated electron barriers were compared with 84 published values, for cleanly laid metals and a few silicides on 16 semiconductors, and their difference between two semiconductors under one contact was 0.42 eV off (root mean square), or 0.38 eV without two partly finished cases. Diamond, SiC, GaN and ZnO were then set aside, as their barriers had been 0.6 to 1.2 eV off in separate checks of changing the contact, and on the other eleven it was 0.30 eV off, against 0.58 eV for predicting none, with barriers that were 0.16 eV too low on average, and nearly 0.4 eV on ZnS, ZnTe and CdTe. The difference between two contacts on one III–V crystal was worse than predicting none, and so was that between two nitrides or other such compounds on Si or Ge. On Ge, counting a later comparison, six of the seven contacts that were calculated under 0.35 eV measure 0.49 to 0.60. The ordered alloys, InAs, GaSb, AlSb, AlP, BP, BAs, BeTe, CdSe, the polar faces of CdS, compound contacts on any of these but Si and Ge, hole barriers, interface energies and the effect of changing the face are unchecked.", "properties": {"electron barrier": {"bar": "missed, with an error in a change of 0.42 eV, against a bar of 0.40 and 1.50 for predicting no change, once two partly finished cases are counted", "least_change_taken_as_resolved": "0.45 eV"}}, "failed": {"a barrier's change between two contacts on one III–V crystal": "an error in a change of 0.22 eV, against a bar of 0.40 and 0.17 for predicting no change", "a barrier's change between two nitrides or other such compounds on Si or Ge": "an error in a change of 0.36 eV, against a bar of 0.40 and 0.26 for predicting no change"}}, "notes": ["every interface is clean and at 0 K; the search lets the outer 3 to 4 Å of each crystal mix, which for a reactive metal can take up most or all of the contact, as that may be only 11 Å thick", "the search is short and can miss the lowest arrangement, and the barriers have no image lowering or band bending", "the k-mesh is shifted to leave out the zone's centre, so states at a band's very edge aren't sampled; a negative barrier means that the Fermi level lies in the band, and its size is rough", "VASP supplied the band edges' small steps from the k-mesh to the true extrema, and the spin–orbit shift"], "caution": "Some of these results are doubtful; see the notes after them.", "electron_barrier_eV": 0.34, "hole_barrier_eV": 0.2, "hse06_band_gap_eV": 0.54, "interface_energy_J_per_m2": -2.93, "interface_energy_with_no_reservoir_J_per_m2": -2.76, "values_are": "means over the cells", "cells_without_a_result": 0, "barrier_standard_error_eV": 0.26, "barrier_standard_error_is": "from the difference between a cell's two interfaces", "chemical_potentials_against_the_elements_eV": {"Ga": -0.23, "Sb": -0.23, "Li": 0.0}, "cells": [{"contact_face": "(110)", "contact_strains_percent": [1.8, -4.0], "area_angstrom2": 75.2, "formula": "Ga31Li54Sb38", "electron_barrier_eV": 0.34, "hole_barrier_eV": 0.2, "interface_energy_J_per_m2": -2.93, "rough_electron_barriers_at_the_semiconductors_upper_and_lower_faces_from_the_field_in_its_middle_eV": [0.08, 0.6], "depth_of_the_deepest_atom_whose_bonding_differs_from_the_bulks_angstrom": 6.1, "k_mesh": [4, 4, 1], "largest_force_eV_per_angstrom": 0.097, "relaxation_settled": true, "thickest_mixed_layer_angstrom": 7.6, "contact_atoms": 54, "contact_atoms_over_3.6_angstrom_from_the_semiconductors": 0, "structure_from_the_learned_potential": {"lattice_angstrom": [[8.672, 0.0, 0.0], [0.0, 8.672, 0.0], [-2.346, -2.102, 38.215]], "species": ["Sb", "Sb", "Sb", "Li", "Li", "Li", "Li", "Li", "Li", "Li", "Sb", "Li", "Li", "Li", "Li", "Sb", "Sb", "Li", "Li", "Ga", "Li", "Li", "Li", "Ga", "Li", "Li", "Sb", "Ga", "Sb", "Sb", "Ga", "Ga", "Ga", "Ga", "Sb", "Sb", "Sb", "Sb", "Ga", "Ga", "Ga", "Ga", "Sb", "Sb", "Sb", "Sb", "Ga", "Ga", "Ga", "Ga", "Sb", "Sb", "Sb", "Sb", "Ga", "Ga", "Ga", "Ga", "Sb", "Sb", "Sb", "Sb", "Ga", "Ga", "Ga", "Ga", "Sb", "Sb", "Sb", "Sb", "Ga", "Ga", "Ga", "Ga", "Sb", "Sb", "Li", "Sb", "Li", "Sb", "Li", "Ga", "Ga", "Li", "Li", "Li", "Li", "Li", "Sb", "Sb", "Li", "Li", "Sb", "Li", "Ga", "Li", "Li", "Li", "Li", "Li", "Li", "Li", "Sb", "Sb", "Ga", "Li", "Li", "Li", "Li", "Li", "Li", "Li", "Li", "Li", "Li", "Li", "Li", "Li", "Li", "Li", "Li", "Li", "Li"], "cartesian_positions_angstrom": [[4.504, 4.333, -17.021], [6.805, 8.591, -16.923], [2.383, 0.04, -16.806], [1.962, 2.552, -15.363], [2.436, 6.044, -15.335], [4.648, 1.524, -16.04], [4.596, 7.251, -15.998], [6.702, 3.202, -15.59], [6.697, 6.008, -15.229], [8.971, 7.952, -15.034], [0.287, 4.617, -14.404], [4.111, 4.265, -14.373], [-0.553, 1.998, -13.728], [6.367, 8.495, -13.799], [3.078, 0.157, -13.859], [5.138, 2.117, -13.325], [4.595, 6.552, -13.205], [6.585, 4.374, -12.841], [1.839, 6.353, -12.392], [0.526, 0.261, -12.108], [7.314, 6.617, -11.662], [0.938, 3.306, -11.808], [4.132, 3.984, -11.544], [7.122, 1.904, -11.237], [4.355, 0.299, -11.421], [4.605, 6.502, -10.308], [6.679, 4.331, -10.034], [1.964, 8.136, -10.03], [2.125, 5.042, -9.946], [6.585, 8.458, -9.784], [4.104, -0.005, -8.589], [4.352, 4.348, -8.476], [0.171, 8.621, -8.392], [0.068, 4.394, -8.356], [4.353, 6.538, -6.917], [4.299, 2.143, -6.981], [-0.012, 6.52, -6.805], [0.036, 2.156, -6.918], [6.504, 2.168, -5.366], [6.504, 6.504, -5.366], [2.168, 2.168, -5.366], [2.168, 6.504, -5.366], [6.504, 4.336, -3.833], [6.504, 8.672, -3.833], [2.168, 4.336, -3.833], [2.168, 8.672, -3.833], [0.0, 0.0, -2.3], [0.0, 4.336, -2.3], [4.336, 0.0, -2.3], [4.336, 4.336, -2.3], [0.0, 2.168, -0.766], [0.0, 6.504, -0.766], [4.336, 2.168, -0.766], [4.336, 6.504, -0.766], [2.168, 6.504, 0.766], [2.168, 2.168, 0.766], [6.504, 6.504, 0.766], [6.504, 2.168, 0.766], [2.168, 8.672, 2.3], [2.168, 4.336, 2.3], [6.504, 8.672, 2.3], [6.504, 4.336, 2.3], [4.336, 4.336, 3.833], [4.336, 0.0, 3.833], [0.0, 4.336, 3.833], [0.0, 0.0, 3.833], [4.336, 6.504, 5.366], [4.336, 2.168, 5.366], [0.0, 6.504, 5.366], [0.0, 2.168, 5.366], [6.493, 2.09, 6.938], [6.461, 6.538, 6.878], [2.182, 2.09, 6.963], [2.215, 6.531, 6.892], [2.103, 4.38, 8.458], [6.561, 4.369, 8.408], [0.0, 6.283, 8.482], [2.091, 8.559, 8.659], [4.327, 2.476, 8.955], [6.545, 8.593, 8.628], [0.07, 2.158, 9.063], [4.353, 5.311, 9.723], [4.315, 7.828, 10.205], [-0.084, 8.173, 10.667], [2.755, 1.278, 11.339], [6.02, 1.196, 11.136], [7.331, 4.375, 11.002], [1.592, 4.24, 11.196], [0.08, 1.945, 11.877], [4.343, 3.526, 11.79], [2.316, 7.47, 12.799], [5.357, 6.137, 12.568], [-0.218, 6.016, 13.021], [6.608, 3.094, 13.132], [1.952, 1.264, 14.06], [7.96, 0.12, 13.728], [8.779, 3.301, 14.34], [2.358, 4.698, 13.858], [4.512, 0.309, 13.988], [4.213, 3.09, 14.473], [6.683, 5.291, 15.17], [1.09, 6.94, 15.279], [4.09, 6.407, 15.399], [6.477, 2.076, 15.612], [2.044, 2.707, 16.046], [3.037, 8.778, 16.576], [8.35, 6.778, 18.306], [4.686, 3.704, 16.994], [2.207, 2.314, 18.485], [8.814, 0.94, 16.545], [6.195, 8.082, 16.279], [2.239, 5.085, 17.04], [8.159, 3.689, 17.261], [6.346, 1.596, 18.333], [0.435, 9.17, 19.86], [6.528, 8.004, 20.524], [4.801, 6.526, 18.235], [0.627, 4.163, 19.925], [6.727, 2.385, 21.071], [3.984, 0.461, 19.872], [2.223, 6.629, 19.69], [6.621, 5.199, 20.153], [4.007, 3.936, 20.011]]}, "structure_relaxed_in_r2scan": {"lattice_angstrom": [[8.672, 0.0, 0.0], [0.0, 8.672, 0.0], [-2.377, -2.108, 38.261]], "species": ["Sb", "Sb", "Sb", "Li", "Li", "Li", "Li", "Li", "Li", "Li", "Sb", "Li", "Li", "Li", "Li", "Sb", "Sb", "Li", "Li", "Ga", "Li", "Li", "Li", "Ga", "Li", "Li", "Sb", "Ga", "Sb", "Sb", "Ga", "Ga", "Ga", "Ga", "Sb", "Sb", "Sb", "Sb", "Ga", "Ga", "Ga", "Ga", "Sb", "Sb", "Sb", "Sb", "Ga", "Ga", "Ga", "Ga", "Sb", "Sb", "Sb", "Sb", "Ga", "Ga", "Ga", "Ga", "Sb", "Sb", "Sb", "Sb", "Ga", "Ga", "Ga", "Ga", "Sb", "Sb", "Sb", "Sb", "Ga", "Ga", "Ga", "Ga", "Sb", "Sb", "Li", "Sb", "Li", "Sb", "Li", "Ga", "Ga", "Li", "Li", "Li", "Li", "Li", "Sb", "Sb", "Li", "Li", "Sb", "Li", "Ga", "Li", "Li", "Li", "Li", "Li", "Li", "Li", "Sb", "Sb", "Ga", "Li", "Li", "Li", "Li", "Li", "Li", "Li", "Li", "Li", "Li", "Li", "Li", "Li", "Li", "Li", "Li", "Li", "Li"], "cartesian_positions_angstrom": [[4.532, 4.363, -17.02], [6.833, 8.627, -16.835], [2.417, 0.022, -16.874], [1.897, 2.464, -15.29], [2.435, 6.033, -15.404], [4.641, 1.557, -16.041], [4.607, 7.251, -16.019], [6.734, 3.195, -15.624], [6.713, 6.029, -15.245], [9.013, 8.075, -15.017], [0.291, 4.606, -14.422], [4.11, 4.253, -14.389], [-0.568, 1.993, -13.743], [6.351, 8.498, -13.839], [3.09, 0.168, -13.902], [5.166, 2.123, -13.339], [4.592, 6.553, -13.223], [6.597, 4.415, -12.841], [1.87, 6.333, -12.417], [0.685, 0.302, -12.316], [7.384, 6.722, -11.573], [0.952, 3.269, -11.829], [4.135, 3.947, -11.551], [7.196, 1.794, -11.261], [4.338, 0.292, -11.448], [4.701, 6.46, -10.349], [6.703, 4.288, -10.045], [1.898, 8.179, -10.101], [2.129, 5.026, -9.954], [6.502, 8.486, -9.687], [4.016, -0.013, -8.589], [4.358, 4.34, -8.472], [0.166, 8.616, -8.396], [0.077, 4.391, -8.344], [4.342, 6.54, -6.922], [4.288, 2.13, -6.974], [-0.014, 6.522, -6.805], [0.034, 2.153, -6.904], [6.504, 2.168, -5.366], [6.504, 6.504, -5.366], [2.168, 2.168, -5.366], [2.168, 6.504, -5.366], [6.504, 4.336, -3.833], [6.504, 8.672, -3.833], [2.168, 4.336, -3.833], [2.168, 8.672, -3.833], [0.0, 0.0, -2.3], [0.0, 4.336, -2.3], [4.336, 0.0, -2.3], [4.336, 4.336, -2.3], [0.0, 2.168, -0.766], [0.0, 6.504, -0.766], [4.336, 2.168, -0.766], [4.336, 6.504, -0.766], [2.168, 6.504, 0.766], [2.168, 2.168, 0.766], [6.504, 6.504, 0.766], [6.504, 2.168, 0.766], [2.168, 8.672, 2.3], [2.168, 4.336, 2.3], [6.504, 8.672, 2.3], [6.504, 4.336, 2.3], [4.336, 4.336, 3.833], [4.336, 0.0, 3.833], [0.0, 4.336, 3.833], [0.0, 0.0, 3.833], [4.336, 6.504, 5.366], [4.336, 2.168, 5.366], [0.0, 6.504, 5.366], [0.0, 2.168, 5.366], [6.497, 2.088, 6.931], [6.465, 6.544, 6.871], [2.179, 2.096, 6.956], [2.21, 6.553, 6.88], [2.098, 4.398, 8.452], [6.578, 4.369, 8.405], [0.002, 6.3, 8.498], [2.106, 8.564, 8.659], [4.305, 2.499, 8.98], [6.556, 8.593, 8.619], [0.087, 2.163, 9.101], [4.363, 5.326, 9.69], [4.333, 7.85, 10.23], [-0.062, 8.175, 10.711], [2.798, 1.284, 11.394], [6.016, 1.208, 11.145], [7.318, 4.379, 11.026], [1.574, 4.241, 11.206], [0.074, 1.961, 11.892], [4.339, 3.55, 11.791], [2.38, 7.49, 12.87], [5.34, 6.142, 12.582], [-0.182, 6.072, 12.972], [6.589, 3.09, 13.144], [1.993, 1.373, 14.021], [7.943, 0.183, 13.773], [8.743, 3.266, 14.385], [2.333, 4.715, 13.852], [4.532, 0.351, 13.959], [4.199, 3.14, 14.505], [6.71, 5.341, 15.216], [1.047, 6.91, 15.333], [4.065, 6.442, 15.292], [6.452, 2.032, 15.572], [1.972, 2.688, 16.098], [3.085, 8.811, 16.595], [8.325, 6.769, 18.316], [4.669, 3.532, 17.084], [2.189, 2.306, 18.506], [8.772, 0.909, 16.622], [6.171, 8.068, 16.313], [2.293, 5.084, 17.065], [8.105, 3.649, 17.263], [6.358, 1.555, 18.33], [0.426, 9.182, 19.877], [6.503, 7.98, 20.5], [4.822, 6.43, 18.166], [0.636, 4.154, 19.868], [6.704, 2.364, 21.091], [3.945, 0.465, 19.87], [2.264, 6.646, 19.7], [6.582, 5.207, 20.187], [3.963, 3.989, 20.009]]}}], "notes_on_the_results": {"notes": ["in cell 1 the two interfaces together are rich in the semiconductor's anions, as the search could choose among a face's endings and add atoms; a real contact with fewer to draw on could have another barrier", "in cell 1 none of the contact's atoms is clear of the semiconductor's, so the Fermi level is the reacted layer's, which needn't be a metal", "at electron barriers under 0.20 eV the Fermi level is inside r²SCAN's own conduction band, whose electrons may hold the barrier up", "in its cell the two crystals have mixed, so the interface isn't abrupt: the barrier there is that of the mixed layer found, and not of the contact's own crystal and face, and the interface energy includes the heat of that reaction, as far as this thin cell and short search let it go", "the search could add or remove atoms at the chemical potentials given, as if from a reservoir, and the interface energy includes what that gained; had the two crystals been their only source, with pure elements left over, the same cells would give −2.76 J/m², or less if those elements reacted in turn", "in cell 1 the thin contact has sheared, changed its structure or lost its order, as most atoms in its middle have left its crystal's sites, and the interface energy includes what that gained", "the calculated gap is 0.2 to 0.4 eV narrower than the measured one"]}, "run_times": ["structure search with the learned potential PET-MAD, 3 runs (83 to 146 atoms): 430 to 878 s each on 16 vCPUs (AMD EPYC, Intel Xeon).", "r²SCAN relaxation in our DFT code (123 atoms): 127 s on 16 vCPUs (Intel Xeon).", "r²SCAN single point in our DFT code (123 atoms): 710 s on 16 vCPUs (Intel Xeon)."]}